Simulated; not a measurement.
{"formula": "Er2Cu2In", "space_group": "P4/mbm", "property": "Bader charges", "method": {"name": "r²SCAN, with Bader's analysis of the density", "program": "our DFT code", "known_error": "In our tests on ten compounds of lanthanides with 4f in the core, our DFT code's charge on the lanthanide was 0.03 to 0.08 e higher than VASP's, and no other element's differed by more."}, "notes": ["A Bader charge is not an oxidation state: in a salt it's usually smaller, and in an alloy it also counts how the atoms share the space.", "Our own script averages the atoms' charges, and gives any maximum of the density on a bond between two like atoms of a non-metal or metalloid to those atoms.", "Electrons between the atoms, as in an electride, count as an atom's unless the density has a maximum there.", "The remaining notes are on the crystal's structure and ground state.", "Er is calculated as trivalent, with its 4f electrons held in the core, so their moment and levels are left out. Its PAW file is pslibrary's, regenerated with an added f projector that was set by agreement with VASP."], "structure": {"cell": {"a": 7.424, "c": 3.675}, "sites": [["Er", "4g", 0.1716, 0.6716, 0], ["Cu", "4h", 0.3795, 0.8795, 0.5], ["In", "2b", 0, 0, 0.5]], "relaxed_in": "r²SCAN", "starting_structure": "a calculated one from the Materials Project"}, "values": {"mean_charges_e": {"Er": 1.49, "Cu": -1.12, "In": -0.75}, "mean_basin_volumes_Å3": {"Er": 16.6, "Cu": 20.1, "In": 27.8}}, "ground_state": {"method": "r²SCAN", "program": "our DFT code", "energy_above_hull_meV_per_atom": 0, "magnetic_order_without_4f_moments": "none"}, "run_times": {"this_property": ["Our DFT code, r²SCAN single point with Bader charges (10 atoms, 448 k-points): 32 s on 4 vCPUs (AMD EPYC)."]}}